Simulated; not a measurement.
{"formula": "MgNi3C", "space_group": "Pm-3m", "property": "relaxed structure and ground state", "method": {"name": "r²SCAN", "program": "dft", "in_general": "The crystal is relaxed with density functional theory in a plane-wave PAW code, using r²SCAN, a meta-GGA functional, with spin. DFT starts from a learned potential's guess (PET-MAD or PET-OMat) where that lies near the starting structure, and from the starting structure too where the guess goes far. A few collinear magnetic orders are tried wherever a moment survives, and the relaxation keeps the starting symmetry unless such an order lowers it. All this is at 0 K, for perfectly ordered crystals, without zero-point energy, spin–orbit coupling, a Hubbard U or long-range dispersion forces.", "caveats": ["In our tests r²SCAN made most magnetic metals' net moments too large, a few by over half. A weak moment can be several times too large, and even a large one may not be real."]}, "notes": ["In our tests r²SCAN made most magnetic metals' net moments too large, a few by over half. A weak moment can be several times too large, and even a large one may not be real."], "caution": "Some of these results are doubtful; see the notes after them.", "structure": {"cell": {"a": 3.784}, "sites": [["Mg", "1a", 0, 0, 0], ["Ni", "3c", 0, 0.5, 0.5], ["C", "1b", 0.5, 0.5, 0.5]], "relaxed_in": "r²SCAN", "starting_structure": "a calculated one from the Materials Project", "before_relaxation": {"space_group": "Pm-3m", "cell": {"a": 3.784}, "sites": [["Mg", "1a", 0, 0, 0], ["Ni", "3c", 0, 0.5, 0.5], ["C", "1b", 0.5, 0.5, 0.5]]}}, "values": {"volume_Å3_per_atom": 10.83, "density_g_per_cm3": 6.51, "formation_energy_eV_per_atom": -0.109, "cohesive_energy_eV_per_atom": 4.77, "band_gap_eV": 0.0, "magnetic_order": "ferromagnetic", "net_spin_moment_μB_per_formula_unit": 0.54, "largest_atomic_spin_moment_μB": 0.16}, "notes_on_the_results": {"notes": ["Relaxed MgNi₃C: space group Pm-3m, 5 atoms in the primitive cell, 10.83 Å³ per atom, 6.51 g/cm³", "Neighbours: Mg has 12 Ni at 2.68 Å [cuboctahedron]. Ni has 2 C at 1.89 Å (180° apart), 4 Mg at 2.68 Å and 8 Ni at 2.68 Å. C has 6 Ni at 1.89 Å [CNi₆ octahedron]. The shortest Mg–Mg distance is 3.78 Å.", "Formation energy: −0.109 eV per atom, from hcp Mg (space group P6_3/mmc), ferromagnetic fcc Ni (space group Fm-3m) and graphite (space group P6_3/mmc).", "Magnetism: undecided, since the lowest states are too close to rank with confidence. One has no moments, and the results here are for another, which is ferromagnetic, with a net moment of 0.54 μB per formula unit (μ₀M = 0.116 T). The moments within atomic spheres, whose radii are about 0.4 of each atom's shortest bond and so grow with it, are Ni 0.16, C 0.04 μB. DFT often gives a metal weak moments that the real one lacks, so these may not be real.", "This is the lowest state found from seven collinear starts. On the structure relaxed from parallel spins, rougher runs with fewer k-points give the states these energies in meV per Ni: parallel, 0; no moments, +0.9. With the full k-points, and relaxed only where that promised a gain, the best other state lies 1.3 meV per Ni higher.", "Band gap (r²SCAN): none, so it is a metal. The density of states at the Fermi level, averaged over about 0.1 eV, is 0.96 per eV per atom. Its spin polarisation is 65%, in favour of the minority spin."]}, "run_times": {"this_calculation": ["r²SCAN single point, 12 runs: from 4 s (5 atoms, 1,458 k-points) to 38 s (10 atoms, 432 k-points, spin-polarised, light settings) on 4 vCPUs, summing to 2.7 min.", "r²SCAN relaxation (5 atoms, 686 k-points, spin-polarised, 5 steps): 7 s on 4 vCPUs (AMD EPYC).", "r²SCAN single point with band energies (5 atoms, 1,458 k-points, bands at 140 k-points, spin-polarised): 9 s on 4 vCPUs (AMD EPYC).", "Together these used 12 vCPU-minutes."]}}